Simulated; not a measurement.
{"formula": "LaPdSb", "space_group": "P6_3mc", "property": "plasma frequency and Fermi velocity", "method": {"name": "r²SCAN+rVV10", "program": "The DFT code and BoltzTraP2 26.3.1", "known_error": "In our tests on 28 metals, its plasma frequencies missed the measured ones by 13% in the median and were mostly too high, most of all in the magnets Fe and FeSn, at 1.7 and 2.6 times the measured."}, "notes": ["BoltzTraP2 interpolated the bands from 264 irreducible k-points. The sums over the Fermi surface are at 300 K, without spin–orbit coupling. The plasma frequency is Drude's, unscreened. All electrons are taken to have one mean free path λ, which isn't calculated. Correlations that make electrons heavier are left out."], "caution": "Some of these results are doubtful; see the notes after them.", "structure": {"cell": {"a": 4.611, "c": 8.185}, "sites": [["La", "2a", 0, 0, 0], ["Pd", "2b", "1/3", "2/3", 0.2287], ["Sb", "2b", "1/3", "2/3", 0.7588]], "relaxed_in": "r²SCAN+rVV10", "starting_structure": "a calculated one from the Alexandria database"}, "values": {"plasma_frequency_eV": 0.9, "rms_fermi_velocity_1e5_m_per_s": 2.53, "resistivity_times_mean_free_path_1e-16_ohm_m2": 214, "lowest_plasma_frequency_eV": 0.5, "highest_plasma_frequency_eV": 1.04, "resistivity_times_mean_free_path_along_best_axis_1e-16_ohm_m2": 164, "resistivity_times_mean_free_path_along_worst_axis_1e-16_ohm_m2": 548}, "ground_state": {"method": "r²SCAN+rVV10", "program": "dft", "energy_above_hull_meV_per_atom": 0, "magnetic_order": "none"}, "notes_on_the_results": {"notes": ["The plasma frequency is 1.04 eV in the ab plane and 0.50 along c, with a root mean square of 0.90. On their own k-mesh, these sums have 0.12 states per eV and atom at the Fermi level.", "The resistivity times λ is 164 × 10⁻¹⁶ Ω m² in the ab plane and 548 along c, with a harmonic mean of 214.", "In this method it has few carriers, whose number rests on a slight overlap of the bands, so these figures are only rough."]}, "run_times": {"this_property": ["r²SCAN+rVV10 single point with band energies, 2 runs (6 atoms, 405 k-points): 17 s (bands at 56 k-points) and 20 s (bands at 120 k-points) on 4 vCPUs (AMD EPYC).", "r²SCAN+rVV10 single point with band energies, 3 runs (6 atoms, 405 k-points): from 11 s to 15 s (both of those: bands at 320 k-points) on 16 vCPUs (AMD EPYC), summing to 38 s.", "BoltzTraP2, band interpolation and Boltzmann transport, 3 runs (6 atoms, 6 bands): from 3 s (56 irreducible k-points) to 4 s (264 irreducible k-points) on 4 vCPUs (AMD EPYC), summing to 10 s.", "Together these used 13 vCPU-minutes."]}}